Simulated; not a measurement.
{"fragment": "Ta(NH2)Cl5", "formula": "TaH2NCl5", "face": "ε-TaN(10-11)", "about": "Part of a network of reactions for the thermal atomic layer deposition of TaN on itself. The slab was cut from the crystal at rev-vdW-DF2's lattice (a = 5.210, c = 2.913 Å), and is 9.2 Å thick, with its lowest 58% of atoms held and N outermost. In rev-vdW-DF2 it had the lowest surface energy of 12 endings with the film's own formula, of 4 low-index faces that aren't polar, each in its smallest cell. In rev-vdW-DF2's tests of this slab with Cl, CO and an adatom, a finer k-mesh than the energies' moved an energy of adsorption by up to 0.02 eV (0.7%), a wider cell (where the site was the same) by 0.006 eV (0.3%), and more held layers by 0.03 eV (1.1%), where the percentages are of those energies' mean size. Vibrations are taken on a rigid slab, so by the reduced mass the stretch of a bond to one of its N, other than H's, can be a quarter or more too low. The film is taken to be this form of the crystal, though it may grow in another, or be amorphous.", "method": "Plane-wave PAW DFT. rev-vdW-DF2 made the structures and vibrations, from starts that learned potentials proposed, and r²SCAN+rVV10, optB88-vdW and RPBE are single points on those structures. optB88-vdW is close kin to rev-vdW-DF2, so their agreement shows little, and RPBE has no dispersion, so it binds large fragments too weakly. A star marks what is adsorbed. Each fragment is alone in its cell on a clean face, where a film that grows is crowded and rough. Energies are electronic, with no zero-point energy unless they say so. The slab is Ta48N48, with its lowest 56 atoms held, in a cell of 1.12 nm² by 27.5 Å, with a dipole correction. Its k-mesh is 2×2 shifted for structures and 3×3 shifted for energies, which are extrapolated from a Gaussian smearing of 0.2 eV. Each energy had a search for lower electronic states. rev-vdW-DF2's also tested for a magnet, and the other methods have spin only where it found one. Free molecules and solids were relaxed in rev-vdW-DF2 too, in cells and meshes of their own, and each method has one cutoff for them and the slab. Atoms count as bonded within 1.22 times the sum of their covalent radii plus 0.1 Å, and hollows of different stacking aren't told apart. Wavenumbers are with the slab held still, so by the reduced mass the stretch of a bond to one of its atoms is too low, by up to about half where that atom is much the lighter.", "search": "The learned potential PET-MAD relaxed 112 starts, which were made by docking it at random sites. It then tried 96 changes to the lowest. Another learned potential relaxed 144 more starts. DFT relaxed 5 of the proposed structures.", "known_errors": ["Against 9 binding energies of H, O and small molecules on Ru, Rh and Ir, derived from measurements, the mean absolute error was 0.33 eV (29% of the mean size) in rev-vdW-DF2, 0.49 (43%) in r²SCAN+rVV10, 0.33 (29%) in optB88-vdW and 0.29 (25%) in RPBE. In rev-vdW-DF2, all of them were too strong. RPBE's error is mostly that of NH₃ and two alkanes, which it binds too weakly or not at all. In rev-vdW-DF2, 7 differences between them of over 0.2 eV (0.61 on average) were 25% off, and 100% had the right sign. So rev-vdW-DF2 missed our pass mark (0.2 eV and 25%, with differences under 50% off and 85% right in sign). Trends between faces are barely tested. No measured case had a halogen, a precursor or a large ligand, or was on Mo or a compound.", "In all 26 whole reactions that were checked against tabulated enthalpies (of metal halides, carbonyls and RuO₄), all four methods put the way from the gaseous precursor to the film too far uphill, by a mean 1.6 to 1.9 eV a molecule (47% to 57% of the mean size). Their spread doesn't show this error, and how it's shared among the steps is unknown.", "A random 75 early fragments were searched again, about three times as hard and from another seed. In rev-vdW-DF2 that found a state over 0.1 eV lower (3% of a mean formation energy) in 6 of them, by at most 0.8 eV. The larger ones among them had had about 50 to 65 starts on PET-MAD, where later ones have 112."], "first_starts_that_became_something_else_on_PET-MAD": {"Ta(NH2)Cl3* + 2 Cl*": 50, "Ta(NH2)Cl4* + Cl*": 25, "Ta(NH2)Cl2* + 3 Cl*": 7, "TaCl4* + NH2* + Cl*": 3}, "formation_energy_eV": {"reaction": "Ta(solid) + 5 HCl(g) + NH3(g) → Ta(NH2)Cl5* + 3 H2(g)", "rev-vdW-DF2": -7.54, "r²SCAN+rVV10": -8.17, "optB88-vdW": -8.08, "RPBE": -5.34, "range": "2.83 eV, 39% of their mean size (0.63 eV without RPBE)", "signs": "agree"}, "in_rev-vdW-DF2": {"bonded": "Ta to 1 Ta; Cl to 2 Ta; Cl to 1 Ta; N to 1 Ta", "bonds_to_the_slab_Å": {"Ta1–Ta(s)": [3.63], "Cl3–Ta(s)": [2.5, 2.65], "Cl4–Ta(s)": [2.47], "N7–Ta(s)": [2.31]}, "own_bonds_Å": {"Ta1–Cl2": 2.32, "Ta1–Cl3": 2.92, "Ta1–Cl4": 2.54, "Ta1–Cl5": 2.3, "Ta1–Cl6": 2.3, "Ta1–N7": 2.1, "N7–H8": 1.03, "N7–H9": 1.03}, "bader_charge_e": -1.15, "bader_charges_e": {"Ta1": 2.23, "Cl2": -0.53, "Cl3": -0.65, "Cl4": -0.66, "Cl5": -0.52, "Cl6": -0.5, "N7": -1.28, "H8": 0.39, "H9": 0.37}, "work_function_eV": {"clean": 4.28, "with_it": 4.94}, "d_band_centre_of_the_bonded_atoms_when_clean_eV": 0.9, "largest_move_of_a_slab_atom_Å": 0.13, "wavenumbers_cm-1": "13 33 49 57 72 93 107 115 133 136 158 181 205 225 268 276 313 341 367 371 504 538 786 866 1469 3239 3340", "poses_and_their_eV_above_it_on_the_structures_mesh": [["Ta to 1 Ta; Cl to 2 Ta; Cl to 1 Ta; N to 1 Ta", 0.0], ["Ta to 1 Ta; Cl to 1 Ta; Cl to 2 Ta; N to 1 Ta", 0.0], ["Cl to 2 Ta; Cl to 1 Ta", 0.02], ["Cl to 2 Ta; Cl to 1 Ta; N to 1 Ta", 0.08]], "structure_Å": "Ta1 0.00 0.00 2.77; Cl2 -0.32 1.98 3.95; Cl3 1.22 2.08 1.13; Cl4 -0.12 -2.32 1.74; Cl5 2.25 -0.29 3.16; Cl6 -1.05 -1.14 4.47; N7 -1.58 0.54 1.49; H8 -2.16 1.26 1.93; H9 -2.19 -0.29 1.39; Ta(s) 0.61 -1.49 -0.48; Ta(s) 1.86 1.07 -1.23; Ta(s) 0.56 3.82 -0.53; Ta(s) -1.62 1.08 -0.76"}, "doubts": ["Some of these results are doubtful; see the notes after them."], "notes_on_the_results": {"doubts": ["In DFT 1 of its 5 starts didn't stay whole, and the lowest of those became Ta(NH2)Cl3* + 2 Cl*, so this minimum may be a high and short-lived one, whose energy is no guide to how strongly the face binds it."]}, "run_times": ["a search for a fragment's poses with the learned potential PET-MAD (105 atoms): 938 s on 16 vCPUs (AMD EPYC).", "relaxations with a learned potential, and not DFT (105 atoms): 41 s on one shared H100.", "rev-vdW-DF2 relaxation of a slab, 6 runs (96 to 105 atoms): 72 to 2,524 s each on 16 vCPUs (AMD EPYC, Intel Xeon).", "rev-vdW-DF2 single point on a slab, with a search for lower electronic states, 4 runs (96 to 105 atoms): 88 to 1,056 s each on 16 vCPUs (AMD EPYC, Intel Xeon).", "r²SCAN+rVV10 single point on a slab, with a search for lower electronic states, 2 runs (96 to 105 atoms): 280 to 380 s each on 16 vCPUs (AMD EPYC).", "optB88-vdW single point on a slab, with a search for lower electronic states, 2 runs (96 to 105 atoms): 127 to 147 s each on 16 vCPUs (Intel Xeon).", "RPBE single point on a slab, with a search for lower electronic states, 2 runs (96 to 105 atoms): 96 to 103 s each on 16 vCPUs (AMD EPYC, Intel Xeon).", "rev-vdW-DF2 force constants of an adsorbate by finite differences in the DFT code, 2 runs (105 atoms): 587 to 1,339 s each on 16 vCPUs (AMD EPYC, Intel Xeon)."]}